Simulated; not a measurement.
{"formula": "MnP2O7", "space_group": "P-1", "property": "band gap", "method": {"name": "HSE06, without phonons or spin–orbit coupling", "program": "dft", "known_error": "In our tests on 44 magnetic insulators of 3d metals, HSE06 missed the measured gap, mostly an edge of absorption, by 0.7 eV on average, and was usually too wide."}, "notes": ["The least direct gap is taken within one spin.", "HSE06's band edges were sought on its k-mesh, at points where the ground state's bands lie at or near their edges, and where its own levels pointed to a narrower gap. So a place that symmetry doesn't fix is usually taken from those bands, and is only rough.", "Excitations within a partly filled d shell can absorb light far below this gap.", "Coordinates of k are in the reciprocal axes of the conventional cell.", "The remaining notes are on the crystal's structure and ground state.", "r²SCAN+U can choose the wrong magnetic order, or give one to a crystal that really has none."], "caution": "The crystal's structure or ground state is in some doubt; see the notes after the results.", "structure": {"cell": {"a": 4.831, "b": 6.634, "c": 8.208, "alpha": 113.12, "beta": 89.53, "gamma": 90.6}, "sites": [["Mn", "2i", 0.2454, 0.2762, 0.2378], ["P", "2i", 0.2513, 0.3961, 0.6584], ["P", "2i", 0.2667, 0.0572, 0.8237], ["O", "2i", 0.0535, 0.5441, 0.3116], ["O", "2i", 0.0789, 0.8617, 0.7299], ["O", "2i", 0.3491, 0.3254, 0.4688], ["O", "2i", 0.1533, 0.2178, 0.9998], ["O", "2i", 0.2802, 0.1784, 0.6921], ["O", "2i", 0.436, 0.0086, 0.1632], ["O", "2i", 0.4386, 0.5699, 0.7889]], "relaxed_in": "r²SCAN+U (U = 1.7 eV on Mn)", "starting_structure": "a calculated one from the Materials Project"}, "values": {"band_gap_eV": 3.6, "gap_type": "indirect", "valence_top_at": "near k = (0.33, −0.33, 0.49)", "conduction_bottom_at": "near k = (0.36, −0.4, 0.01)", "least_direct_gap_eV": 3.67, "least_direct_gap_at": "near k = (0.27, −0.28, 0.08)", "sizes_of_the_largest_moments_within_atomic_spheres_μB": {"Mn": 2.58}}, "ground_state": {"method": "r²SCAN+U", "program": "dft", "energy_above_hull_meV_per_atom": 9, "band_gap_eV": 2.33, "magnetic_order": "ferromagnetic", "kind_of_order_is_decided_in_this_method": false}, "notes_on_the_results": {"notes": ["Both edges belong to the majority spin.", "The remaining notes are on the crystal's structure and ground state.", "The crystal's relaxation moved far from the starting structure.", "The crystal lies 9 meV per atom above another structure of this formula, one from the Materials Project in space group P-1 too but with its atoms arranged differently.", "The magnetic order is undecided, since the lowest states are too close to rank with confidence.", "The gap depends on the order: in r²SCAN+U and on the same k-points, another state, with opposed spins and no net moment, has a gap that is 0.09 eV wider."]}, "run_times": {"this_property": ["HSE06 single point with band energies (20 atoms, 45 k-points, bands at 12 k-points, spin-polarised): 98 s on 16 vCPUs (Intel Xeon)."]}}